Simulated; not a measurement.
{"formula": "Ra2SnO4", "space_group": "I4/mmm", "property": "electric field gradients and quadrupole couplings", "method": {"name": "r²SCAN", "program": "dft", "known_error": "In our tests on 74 crystals, 83 quadrupole couplings of various elements lay typically 10% from the measured ones, and within 25% four times in five, though small ones can be far off."}, "notes": ["The gradients are for atoms at rest. Vzz is the tensor's principal value of largest size. A coupling is the size of eQVzz/h, for the isotope's tabulated quadrupole moment Q (Stone, IAEA, INDC(NDS)-0833, 2021). A site's number counts its element's sites in the structure's order.", "Spin–orbit coupling is left out, which can move the gradients at and beside Sn. In our tests it moved some heavy elements' by next to nothing, and Bi's in Bi₂Se₃ by over half.", "We haven't compared a gradient at Ra with measurement, so the known error doesn't cover it.", "The remaining notes are on the crystal's structure and ground state.", "Nearly all the compounds of Ra from which the hull is built are copies of like elements' compounds, so a missing competing phase is likelier than usual.", "The gap in r²SCAN is typically 20 to 30% too narrow, by our tests."], "structure": {"cell": {"a": 4.216, "c": 13.74}, "sites": [["Ra", "4e", 0, 0, 0.3542], ["Sn", "2a", 0, 0, 0], ["O", "4c", 0, 0.5, 0], ["O", "4e", 0, 0, 0.1501]], "relaxed_in": "r²SCAN", "starting_structure": "a guess, made by putting other elements into another crystal's structure, with its cell estimated from like compounds, by learned potentials and a fit to DFT's volumes"}, "values": {"sites": {"Ra": {"Vzz_1e21_V_per_m2": -3.84, "asymmetry": 0.0}, "Sn": {"Vzz_1e21_V_per_m2": -12.3, "asymmetry": 0.0}, "O1": {"Vzz_1e21_V_per_m2": 9.32, "asymmetry": 0.12, "Vzz_axis": "at right angles to c (towards a neighbouring Sn)", "isotope": "17O", "quadrupole_coupling_size_MHz": 5.77, "highest_NQR_line_MHz": 1.73}, "O2": {"Vzz_1e21_V_per_m2": 6.78, "asymmetry": 0.0, "Vzz_axis": "along c (towards a neighbouring Sn)", "isotope": "17O", "quadrupole_coupling_size_MHz": 4.2, "highest_NQR_line_MHz": 1.26}}}, "ground_state": {"method": "r²SCAN", "program": "dft", "energy_above_hull_meV_per_atom": 0, "magnetic_order": "none"}, "notes_on_the_results": {"notes": ["By Löwdin's projections, O1's p orbital along the axis of Vzz holds 1.53 electrons, and the two across it 1.76 each on average; O2's p orbital along the axis of Vzz holds 1.55 electrons, and the two across it 1.73 each on average. These counts move charge from anions to cations, so they compare only between sites with like neighbours, and to about 0.03 electron. In our tests such counts followed large changes of a gradient, but not always those of about 10%."]}, "run_times": {"this_property": ["r²SCAN single point with electric field gradients (7 atoms, 400 k-points): 14 s on 4 vCPUs (Intel Xeon).", "r²SCAN single point (7 atoms, 400 k-points): 17 s on 4 vCPUs (Intel Xeon).", "Together these used 2.1 vCPU-minutes."]}}